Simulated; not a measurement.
{"what": "Modifying a surface, as before an etch: added HBr, on bare amorphous InGaZnO₄", "coverage": "14 HBr molecules in the cell, which is 12.0 per nm²", "series": "The coverage changes, through 1, 2, 4, 7, 9 and 14 in the cell.", "method": "Plane-wave PAW DFT in our DFT code, with a smooth cutoff centred on 570 eV, a Γ-centred 2×2 mesh, a dipole correction, and Gaussian smearing of 0.02 eV, extrapolated to zero. Slabs and gases were relaxed in r²SCAN+rVV10. RPBE, rev-vdW-DF2 and HSE06 are single points on the r²SCAN+rVV10 structures and lattice, and of those only rev-vdW-DF2 has dispersion. The cell keeps the untreated lattice, so a modified layer can be strained. Energies have no zero-point, thermal or spin–orbit terms, and none is a barrier. Each slab's energy had a search for lower electronic states, spin-polarised ones included (a lighter one in HSE06). Each gas is the lowest of a few shapes, in each functional's own lowest spin, which needn't be the measured ground state.", "starting_surface": "Ga₁₂In₁₂Zn₁₂H₆O₅₁, over 116.4 Å². The slab was cut from a glass that the learned potential PET-MAD-S 1.6 quenched from the melt, and that r²SCAN+rVV10 relaxed to zero stress. Its lower part is held, and carries three split water molecules. That potential placed the water, and annealed the slab, and r²SCAN+rVV10 then chose among several forms. This is one patch of 1.2 nm² of one glass, whose sites differ from each other and from other patches'.", "search": "Basin hopping with short anneals, on the learned potentials PET-MAD-XS and PET-MAD-S (1.6), which have no spin, tried 9,644 structures, with the added atoms on the surface, in its bonds and beneath it. From the lowest, 400 more were tried on another learned potential. The lowest structures with other added elements were also tried here, first on a learned potential. The structure shown was missed by this coverage's own search, and made from the lowest with another element in the added one's place. The surface's own atoms could move, but none was added or lost. A structure didn't count if a molecule had come off (but for a hydride that hydrogen bonds hold), if two like added atoms had bonded, if one lay among the held atoms, or if it stood over 6 Å above the starting top. DFT calculated 21 of them and relaxed 19, with PET-MAD-S choosing the optimiser's steps. The lowest in this cell needn't be the real surface's form, nor one that it can reach.", "known_errors": "This surface's values haven't been checked against measurements. On elemental metals, r²SCAN+rVV10 overbound 14 measured adatoms by a mean 12% of their bonds (0.41 eV), and RPBE erred by 5%. Against nine measured enthalpies of reactions among main-group gases, the bare electronic energies were off by a mean 2% (0.16 eV) in r²SCAN+rVV10, 8% in RPBE, 5% in rev-vdW-DF2 and 2% in HSE06. Against four of tungsten's fluorides, which also lack spin–orbit coupling, r²SCAN+rVV10 overbound by a mean 7% (0.9 eV). Removal energies haven't been checked against measurements, and aren't etch rates. They can jump by several eV between coverages, with how well the hole heals. Of about 1,600 whose remaining atoms another calculation also reached, a fifth were over 10% lower with the rest in its lowest known form. RPBE's removal energies can be far below the others'. In one test each on Si, TiN and HfO₂, relaxing the slabs in RPBE at its own volume raised them by 1, 5 and 19% (up to 0.65 eV), which closed under a fifth of that difference. A second search, twice as hard and from another seed, ended over 0.05 eV a cell above or below the first in 3 of 78 plain overlayers, and in 33 of 76 rebuilt layers. Those 33 differed by a median 3% of the mean reaction energy (0.04 eV), and four by over 10%. On the same structures and one k-point, VASP differed from our DFT code by a mean 0.7% in both 173 reaction energies (0.01 eV) and 100 removal energies (0.03 eV). Lower structures can still have been missed. A rebuilt layer's shift of levels depends on the structure that its search ended in, which all the methods share. In 76 such layers a second search moved it by a mean 22% (0.24 eV) in r²SCAN+rVV10, and by up to 2 eV, with a change of sign. It moved 78 plain overlayers' shifts by a mean 4%, and seven of those by 0.05 to 0.5 eV.", "lowest_structure_in_r²SCAN+rVV10": "Back bonds broken in the cell: 19. Added atoms that lie beneath a neighbour, other than H on N, O or a halogen: 6. Atoms other than H, N, O, S and halogens that lie over 1.2 Å from the starting places that they best match: 1 Ga (up to 2.0 Å), 1 In (up to 6.8 Å; 1 lifted by over 1.5 Å, and at most 4.7) and 3 Zn (up to 7.4 Å; 3 lifted by over 1.5 Å, and at most 6.0). Still whole: 0 of the 14 HBr. New bonds among the surface's own atoms: 1 In–O, 2 Zn–O and 2 Ga–O. Formed, and still on the surface: 3 H₂O (2 bonded to an atom of the surface).", "reaction_energies_eV (negative is downhill)": [{"reaction": "HBr(g) → HBr(surface, split or whole)", "mean_from_the_starting_surface": {"r²SCAN+rVV10": -1.66, "RPBE": -1.11, "rev-vdW-DF2": -1.5, "HSE06": -1.47}, "methods_on_its_sign": "they agree", "mean_from_9_to_14_in_the_cell": {"r²SCAN+rVV10": -1.25, "RPBE": -0.84, "rev-vdW-DF2": -1.15, "HSE06": -1.13}}], "taking_off_an_atom": {"about": "The energy to take one atom of the surface into the gas, alone or with ligands from within 5 Å. PET-MAD-S ranked up to 12 unlike atoms that have enough within that reach, mostly with only their own and the nearest others, and DFT relaxed what the easiest of those left behind. That had no further search, so each value is an upper bound on its reaction's energy in this cell. A lone atom was taken from a modified site. Bonds and moves are net changes, since a like atom can drop into the hole. Only these products were tried.", "from_this_surface": [{"leaves_as": "InBr₃(g)", "its_unpaired_electrons_in_r²SCAN+rVV10": 0, "energy_eV": {"r²SCAN+rVV10": 2.03, "RPBE": 0.29, "rev-vdW-DF2": 1.64, "HSE06": 1.05}, "methods_on_the_sign": "they agree", "bonds_cut": {"In–Br": 2, "Zn–Br": 1}, "net_bonds_gained_by_the_rest": {"Zn–Br": 1}, "its_ligands": "It had 3 of its 3 ligands already.", "atoms_tried": 1, "largest_move_of_the_rest_Å": 2.37}, {"leaves_as": "GaBr₃(g)", "its_unpaired_electrons_in_r²SCAN+rVV10": 0, "energy_eV": {"r²SCAN+rVV10": 2.64, "RPBE": 0.15, "rev-vdW-DF2": 2.14, "HSE06": 1.29}, "methods_on_the_sign": "they agree", "bonds_cut": {"Ga–O": 3, "Ga–Br": 1, "Zn–Br": 1}, "net_bonds_gained_by_the_rest": {"Zn–O": 1, "Ga–O": 1, "Zn–Br": -1}, "its_ligands": "It had 1 of its 3 ligands, and took 2 from other atoms.", "atoms_tried": 4, "largest_move_of_the_rest_Å": 3.8}, {"leaves_as": "ZnBr₂(g)", "its_unpaired_electrons_in_r²SCAN+rVV10": 0, "energy_eV": {"r²SCAN+rVV10": 2.11, "RPBE": 0.68, "rev-vdW-DF2": 1.75, "HSE06": 1.37}, "methods_on_the_sign": "they agree", "bonds_cut": {"Zn–Br": 3}, "net_bonds_gained_by_the_rest": {"Zn–Br": 1}, "its_ligands": "It had 2 of its 2 ligands already.", "atoms_tried": 2, "largest_move_of_the_rest_Å": 1.64}, {"leaves_as": "H₂O(g)", "its_unpaired_electrons_in_r²SCAN+rVV10": 0, "energy_eV": {"r²SCAN+rVV10": 0.93, "RPBE": 0.5, "rev-vdW-DF2": 0.86, "HSE06": 0.7}, "methods_on_the_sign": "they agree", "bonds_cut": {"Zn–O": 1}, "net_bonds_gained_by_the_rest": {"Zn–O": 1}, "its_ligands": "It had 2 of its 2 ligands already.", "atoms_tried": 2, "largest_move_of_the_rest_Å": 1.29}]}, "the_modified_layer": {"about": "All in r²SCAN+rVV10, as means over each group. For the surface's own atoms, two numbers are the values before and after the modification. Bonds are judged by distance. A back bond joins two of the starting surface's atoms, other than H and terminal groups, and counts as broken once it's 25% longer or another atom has gone into it. ICOHP (more negative for a stronger covalent bond, and not a bond energy) and the bond order ICOBI come from our DFT code's own, still provisional projection, and compare only between bonds of the same elements. Bader's charges are left out where their basins are in doubt. Löwdin's depend on the projection, and show only trends.", "added_atoms": [{"atoms": "2 Br, bonded to 1 In", "height_over_those_Å": 0.95, "Bader_charge_e": -0.53, "Löwdin_charge_e": -0.24, "Br–In": {"length_Å": 2.505, "ICOHP_eV": -5.12, "ICOBI": 0.78}}, {"atoms": "2 Br, bonded to 1 Ga", "height_over_those_Å": 1.95, "Bader_charge_e": -0.52, "Löwdin_charge_e": -0.2, "Br–Ga": {"length_Å": 2.289, "ICOHP_eV": -6.74, "ICOBI": 0.94}}, {"atoms": "2 Br, bonded to 2 Zn, with at least one of those over 0.6 Å above it", "height_over_those_Å": 0.08, "Bader_charge_e": -0.55, "Löwdin_charge_e": -0.55, "Br–Zn": {"length_Å": 2.478, "range_Å": [2.39, 2.56], "ICOHP_eV": -1.52, "ICOBI": 0.25}}, {"atoms": "2 Br, bonded to 1 In and 1 Zn", "height_over_those_Å": 1.58, "Bader_charge_e": -0.51, "Löwdin_charge_e": -0.35, "Br–In": {"length_Å": 2.673, "range_Å": [2.62, 2.73], "ICOHP_eV": -3.69, "ICOBI": 0.57}, "Br–Zn": {"length_Å": 2.431, "range_Å": [2.38, 2.48], "ICOHP_eV": -1.54, "ICOBI": 0.25}}, {"atoms": "1 Br, bonded to 1 In and 1 Zn, with at least one of those over 0.6 Å above it", "height_over_those_Å": -0.96, "Bader_charge_e": -0.56, "Löwdin_charge_e": -0.4, "Br–In": {"length_Å": 2.798, "ICOHP_eV": -2.87, "ICOBI": 0.45}, "Br–Zn": {"length_Å": 2.432, "ICOHP_eV": -1.5, "ICOBI": 0.25}}, {"atoms": "1 Br, bonded to 1 In and 2 Zn, with at least one of those over 0.6 Å above it", "height_over_those_Å": 0.14, "Bader_charge_e": -0.59, "Löwdin_charge_e": -0.41, "Br–In": {"length_Å": 2.921, "ICOHP_eV": -2.17, "ICOBI": 0.3}, "Br–Zn": {"length_Å": 2.61, "range_Å": [2.5, 2.72], "ICOHP_eV": -1.01, "ICOBI": 0.16}}, {"atoms": "1 Br, bonded to 1 Zn, with at least one of those over 0.6 Å above it", "height_over_those_Å": -1.47, "Bader_charge_e": -0.59, "Löwdin_charge_e": -0.53, "Br–Zn": {"length_Å": 2.353, "ICOHP_eV": -2.03, "ICOBI": 0.34}}, {"atoms": "1 Br, bonded to 1 Zn", "height_over_those_Å": -0.51, "Bader_charge_e": -0.58, "Löwdin_charge_e": -0.49, "Br–Zn": {"length_Å": 2.339, "ICOHP_eV": -2.24, "ICOBI": 0.37}}, {"atoms": "1 Br, bonded to 1 In, with at least one of those over 0.6 Å above it", "height_over_those_Å": -2.02, "Bader_charge_e": -0.55, "Löwdin_charge_e": -0.28, "Br–In": {"length_Å": 2.543, "ICOHP_eV": -4.6, "ICOBI": 0.73}}, {"atoms": "1 Br, bonded to 2 Zn", "height_over_those_Å": 1.5, "Bader_charge_e": -0.51, "Löwdin_charge_e": -0.54, "Br–Zn": {"length_Å": 2.403, "ICOHP_eV": -1.75, "ICOBI": 0.29}}, {"atoms": "14 H, bonded to 1 O", "height_over_those_Å": 0.38, "Bader_charge_e": 0.62, "Löwdin_charge_e": 0.39, "H–O": {"length_Å": 0.984, "range_Å": [0.97, 1.02], "ICOHP_eV": -8.96, "ICOBI": 0.72}}], "lowest_and_highest_added_atom_over_the_starting_top_Å": [-3.84, 5.37], "mean_distance_to_the_nearest_like_added_atom_Å": {"H": 2.31, "Br": 3.66}, "the_surface's_atoms": [{"atoms": "2 Ga, bonded to 1 Br of the added atoms", "rise_Å": -0.04, "Bader_charge_e": [1.9, 1.81], "change_of_Löwdin_charge_e": -0.24, "back_bonds_an_atom": {"before": 4.0, "kept": 2.5, "broken": 1.5, "new": {"O": 0.5}}, "kept_back_bonds": {"to": "O", "length_Å": [1.88, 1.866], "ICOHP_eV": [-5.47, -5.66], "ICOBI": [0.583, 0.596]}}, {"atoms": "2 In, bonded to 1 Br of the added atoms", "rise_Å": -0.03, "Bader_charge_e": [1.92, 1.89], "change_of_Löwdin_charge_e": -0.06, "back_bonds_an_atom": {"before": 4.5, "kept": 4.0, "broken": 0.5}, "kept_back_bonds": {"to": "O", "length_Å": [2.123, 2.133], "ICOHP_eV": [-4.25, -4.01], "ICOBI": [0.52, 0.481]}}, {"atoms": "1 lifted In, bonded to 5 Br of the added atoms", "rise_Å": 4.68, "Bader_charge_e": [1.84, 1.49], "change_of_Löwdin_charge_e": -0.67, "back_bonds_an_atom": {"before": 4.0, "kept": 0.0, "broken": 4.0}}, {"atoms": "8 O, bonded to 1 H of the added atoms", "rise_Å": -0.17, "Bader_charge_e": [-1.27, -1.29], "change_of_Löwdin_charge_e": 0.11, "back_bonds_an_atom": {"before": 2.8, "kept": 1.8, "broken": 1.0, "new": {"Zn": 0.2, "In": 0.1}}, "kept_back_bonds": {"to": "Ga, In, Zn", "length_Å": [1.92, 1.962], "ICOHP_eV": [-5.54, -4.73], "ICOBI": [0.616, 0.501]}}, {"atoms": "1 O, bonded to 2 H of the added atoms", "rise_Å": 0.49, "Bader_charge_e": [-1.22, -1.22], "change_of_Löwdin_charge_e": 0.1, "back_bonds_an_atom": {"before": 2.0, "kept": 0.0, "broken": 2.0}}, {"atoms": "2 lifted O, bonded to 2 H of the added atoms", "rise_Å": 2.53, "Bader_charge_e": [-1.25, -1.22], "change_of_Löwdin_charge_e": 0.4, "back_bonds_an_atom": {"before": 3.0, "kept": 0.5, "broken": 2.5, "new": {"Ga": 0.5}}, "kept_back_bonds": {"to": "Zn", "length_Å": [1.828, 2.028], "ICOHP_eV": [-3.0, -1.6], "ICOBI": [0.412, 0.19]}}, {"atoms": "1 Zn, bonded to 2 Br of the added atoms", "rise_Å": 0.9, "Bader_charge_e": [1.28, 1.21], "change_of_Löwdin_charge_e": -0.05, "back_bonds_an_atom": {"before": 3.0, "kept": 2.0, "broken": 1.0}, "kept_back_bonds": {"to": "O", "length_Å": [1.825, 1.989], "ICOHP_eV": [-2.79, -1.58], "ICOBI": [0.376, 0.203]}}, {"atoms": "1 lifted Zn, bonded to 3 Br of the added atoms", "rise_Å": 3.34, "Bader_charge_e": [1.33, 1.25], "change_of_Löwdin_charge_e": -0.07, "back_bonds_an_atom": {"before": 3.0, "kept": 0.0, "broken": 3.0, "new": {"O": 2.0}}}, {"atoms": "2 lifted Zn, bonded to 4 Br of the added atoms", "rise_Å": 5.87, "Bader_charge_e": [1.28, 1.03], "change_of_Löwdin_charge_e": -0.18, "back_bonds_an_atom": {"before": 3.5, "kept": 0.0, "broken": 3.5}}], "broken_back_bonds_in_the_cell": 19, "held_by_hydrogen_bonds_alone": {"H₂O": 1}}, "levels_eV": {"about": "The edges are the highest filled and lowest empty levels on the mesh, from the vacuum over the top face. The whole slab's are often states of its untreated back, so the upper half's take only levels with a third or more of their weight above about the starting slab's middle, and can jump by 1 eV or more as a level crosses that share. They are a thin slab's, which may be surface states, and aren't the bulk's ionisation energy or electron affinity.", "edges": {"r²SCAN+rVV10": {"before": {"whole_slab": [-7.22, -5.3], "upper_half": [-7.22, -5.3]}, "after": {"whole_slab": [-7.25, -5.49], "upper_half": [-7.25, -4.11]}}, "HSE06": {"before": {"whole_slab": [-8.01, -4.99], "upper_half": [-8.01, -4.99]}, "after": {"whole_slab": [-7.77, -5.25], "upper_half": [-7.77, -3.88]}}}, "rise_of_the_vacuum_level_over_the_held_atoms'_potential": {"r²SCAN+rVV10": 0.39, "RPBE": 0.44, "rev-vdW-DF2": 0.31, "HSE06": 0.44}}, "other_structures": {"others_that_r²SCAN+rVV10_relaxed_to_within_0.01_to_0.2_eV_a_cell": 0, "some_with_other_sites_or_bonds (which needn't be the next lowest)": [{"r²SCAN+rVV10_energy_above_this_one_eV_a_cell": 0.59, "added_atoms": "14 H bonded to 1 O; 4 Br bonded to 1 Zn; 3 Br bonded to 1 Ga; 2 Br bonded to 1 In; 2 Br bonded to 1 In and 1 Zn; 1 Br bonded to 1 Ga and 1 Zn, with at least one of those over 0.6 Å above it; 1 Br bonded to 2 Zn; 1 Br bonded to 2 Zn, with at least one of those over 0.6 Å above it. Broken bonds of the surface's own: 18. New ones: 4."}, {"r²SCAN+rVV10_energy_above_this_one_eV_a_cell": 0.7, "added_atoms": "14 H bonded to 1 O; 3 Br bonded to 1 Ga; 3 Br bonded to 1 Zn; 2 Br bonded to 1 In; 2 Br bonded to 1 In and 1 Zn; 2 Br bonded to 2 Zn; 1 Br bonded to 1 Zn, with at least one of those over 0.6 Å above it; 1 Br bonded to 2 Zn, with at least one of those over 0.6 Å above it. Broken bonds of the surface's own: 16. New ones: 1."}]}, "structure": {"about": "Relaxed in r²SCAN+rVV10, in Cartesian Å, and without its 34 deepest atoms.", "cell": [[10.829, 0.0, 0.0], [0.318, 10.751, 0.0], [0.0, 0.0, 31.0]], "added": ["Br 7.99 4.20 18.73", "Br 1.01 4.23 18.59", "Br 4.59 3.19 18.43", "Br 6.21 0.32 16.52", "Br 9.43 2.21 16.08", "Br 9.68 6.16 15.69", "Br 3.17 5.73 15.62", "Br 2.24 2.23 15.23", "H 1.94 7.71 15.23", "H 0.43 7.86 15.02", "Br 6.29 4.17 14.90", "H 5.43 0.95 14.34", "H 0.21 5.08 14.22", "Br 5.82 8.00 13.76", "Br 9.03 9.96 13.68", "H 7.75 3.17 13.67", "H 4.21 0.43 13.56", "H 9.15 2.48 13.40", "H 4.21 2.55 13.01", "Br 2.90 9.95 12.21", "H 5.80 0.32 12.17", "Br 3.10 6.32 12.02", "Br 0.54 2.11 11.86", "H 8.30 5.77 11.56", "H 8.50 0.73 11.39", "H 2.46 10.26 10.09", "H 4.64 7.94 9.78", "H 10.89 5.33 9.52"], "others": ["Zn 9.91 4.33 17.16", "Zn 2.76 3.76 17.01", "In 6.81 2.72 16.92", "O 1.28 8.23 14.74", "Zn 2.54 4.25 13.69", "O 4.97 1.02 13.48", "O 0.63 4.69 13.42", "O 8.28 2.66 13.01", "Zn 1.51 8.13 12.72", "O 3.81 3.31 12.52", "O 10.63 7.27 12.38", "Ga 10.71 5.50 11.95", "Ga 9.43 8.58 11.86", "O 8.88 5.00 11.70", "Ga 6.30 8.75 11.68", "O 6.43 10.57 11.38", "Ga 8.14 3.26 11.14", "O 7.89 7.97 11.01", "O 6.35 3.04 10.91", "Ga 4.52 3.30 10.83", "O 10.52 9.48 10.75", "O 8.43 1.34 10.64", "O 0.70 5.24 10.30", "O 5.58 8.15 10.08", "O 4.22 1.72 9.89", "In 6.37 1.20 9.71", "In 10.44 1.84 9.55", "O 4.18 4.54 9.54", "O 9.01 3.44 9.45", "In 2.48 5.66 9.25", "O 7.14 5.69 9.21", "Ga 7.14 7.54 9.17", "O 2.34 10.52 9.15", "Ga 10.26 9.24 9.03", "O 3.34 7.51 8.91", "Ga 2.85 1.39 8.73", "O 1.36 2.48 8.47", "Ga 8.60 4.93 8.44", "O 9.88 0.22 8.42", "O 8.78 8.23 8.32", "Zn 5.68 4.55 8.31", "O 10.32 5.48 8.15", "O 6.52 0.06 8.03", "Zn 2.42 8.98 7.97", "O 6.47 2.80 7.96", "O 0.61 8.39 7.89", "O 6.29 7.77 7.38", "Zn 4.38 7.15 7.38", "O 2.18 5.18 7.18", "O 3.68 0.93 7.12", "In 0.57 3.85 6.89", "In 10.23 7.10 6.84", "In 7.68 9.35 6.78", "Zn 8.08 2.97 6.75", "O 9.91 2.41 6.73", "Ga 10.22 0.60 6.68", "O 8.09 4.94 6.62", "In 5.63 1.43 6.60", "O 4.99 5.46 6.58"]}, "run_times": ["r²SCAN+rVV10 relaxation of the starting surface in our DFT code, with other functionals' single points (93 atoms): 1,005 s on 16 vCPUs (Intel Xeon).", "r²SCAN+rVV10 relaxations of a gas in our DFT code, with other functionals' single points, 5 runs (2 to 4 atoms): 99 to 800 s each on 8 vCPUs (AMD EPYC, Intel Xeon).", "relaxations with the treatment undone, on the learned potential PET-MAD-S (1.6): 45 s on 16 vCPUs (AMD EPYC 9755).", "HSE06 single points in our DFT code, from r²SCAN+rVV10's states (93 atoms): 36 s on one H200.", "basin hopping on the learned potentials PET-MAD-XS and PET-MAD-S (1.6), 2 runs (121 atoms): 3,196 to 3,225 s each on 16 vCPUs (AMD EPYC).", "random changes to structures, with no calculation, 2 runs: 6 to 8 s each on 4 vCPUs (AMD EPYC, Intel Xeon).", "relaxations with a learned potential, and not DFT, 4 runs (121 atoms): 2 to 43 s each on one shared H100.", "r²SCAN+rVV10 relaxations of a coverage's candidates in our DFT code, with other functionals' single points, 2 runs (121 atoms): 898 to 9,016 s each on 16 vCPUs (AMD EPYC 9755, Intel Xeon).", "r²SCAN+rVV10 relaxations of the surfaces that products leave behind, in our DFT code, with other functionals' single points (117 atoms): 5,865 s on 16 vCPUs (AMD EPYC 9755).", "HSE06 single points in our DFT code, from r²SCAN+rVV10's states (121 atoms): 143 s on one H100."]}